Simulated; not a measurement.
{"material": "amorphous SiO₂/largely crystalline HfO₂ with an oxide layer of 75% Nb and 25% Te", "family": "dipole layers between amorphous silica and largely crystalline hafnia", "design": {"dopant": "Te", "codopant": "Nb", "share": 75}, "added_cations_1e14_per_cm2": {"Nb": 5.44, "Te": 1.81}, "method": "Learned potentials made this structure. NEP89 quenched the two films, and PET-MAD relaxed them, and then, with every mass set to 25 u, melted the middle of the stack at 5000 K, held it at 3200 K for 4.5 ps, cooled it to 1400 K in 9 ps and then to 100 K, and relaxed it. r²SCAN at 500 eV (PAW, Γ point, dipole correction) then relaxed it for up to 12 steps, towards 0.12 eV/Å. Atoms tagged 0 stayed where the potentials put them, and those tagged 2 moved as one body. The undoped stacks' and crystalline oxides' values were calculated beforehand in the DFT code, with the same PAW files. A threshold shift is the vacuum step of a blank, which is the same stack with a layer of HfO₂, less this stack's.", "check_against_measurements": "This method missed its check: for six elements, differences between mean shifts were 0.32 V off, where 0.25 was allowed and predicting no change gives 0.44. That supports a large change's direction, and not its size. The other quantities are unchecked. No measured shift was compared for Nb. No measured shift was compared for Te.", "limits": "There is no silicon channel, gate metal or fixed charge, and the layer was put at the interface by hand. The potentials have no explicit long-range electrostatics. PET-MAD's energies favour large dipoles more than r²SCAN's do, so it probably exaggerates differences between layers. The slab's free faces can set its gap. The melt's height is fixed by an assumed volume for each oxide, which the added thickness mostly repeats.", "note": "This is one small glass. Its step scatters from glass to glass by 0.6 to 1.2 V, depending on the layer, so only the mean of many is a prediction. A state's shares are as the DFT code divides it among the atoms, and another division would give other shares.", "zero_of_the_shifts": "The blank only adds HfO₂ to HfO₂, which should shift nothing, yet its vacuum step lies 0.26 ± 0.05 V from that of the stack with no layer, for an unknown cause. So the zero of these shifts is unsure by about that much, and those from the blank were mostly more negative than the measured ones.", "threshold_shift_of_all_cells_V": {"mean": -0.487, "standard_error": 0.064, "cells": 126, "mean_from_the_stack_with_no_layer": -0.21}, "r2SCAN": {"vacuum_step_hafnia_less_silica_eV": -1.422, "slab_gap_eV": 3.248, "highest_filled_state_shares": {"O": 0.93, "Si": 0.0, "Hf": 0.05, "Nb": 0.01, "Te": 0.01}, "lowest_empty_state_shares": {"O": 0.33, "Si": 0.01, "Hf": 0.01, "Nb": 0.6, "Te": 0.05}, "threshold_shift_V": 0.367, "largest_force_left_eV_per_angstrom": 0.083, "dopants": {"Nb": {"effective_coordination_number": 5.21, "oxygen_bond_angstrom": 1.963, "share_of_its_oxygens_on_Si": 0.34, "share_of_its_oxygens_on_Hf": 0.52}, "Te": {"effective_coordination_number": 3.16, "oxygen_bond_angstrom": 1.91, "share_of_its_oxygens_on_Si": 0.29, "share_of_its_oxygens_on_Hf": 0.29}}, "Si_O_Si_bridges": 41, "oxygens_on_one_Si": 14, "O_O_bonds": 0}, "structure_from_the_learned_potentials": {"cell_angstrom": [10.5, 10.5, 30.0], "elements": "O Si O O O Si Si Si Si O O Si O O Si O O Si O O O Si O O O O O Si Si Si O O O O O Si O Si O Si O O O Si Si O O O Si Si O O Si O Si O O O O O O Si O O Si O O O O O O Si Hf O O Hf O Hf O Hf O O Hf O Hf O O O O O Hf Hf Hf O O Hf O O O Hf O Hf O Hf O O O O Hf Hf Hf Hf O Hf O O O Hf O O O O O Hf O Hf O O O O Hf O O O O Hf O O O O O Hf O O O O Nb Nb O O Nb O Te O O O Nb O O O O O Nb O Nb O O O O Te O", "tags": "000101101000011110101101111000110100010111000001100111101000011001010111222211211122221111112221221122221111221112222112212122111112211121222211111111111111111111111111111", "positions_angstrom": [[9.705, 2.914, 5.376], [5.353, 4.503, 6.787], [2.316, 9.972, 5.901], [6.184, 3.668, 10.684], [0.91, 6.389, 7.717], [8.616, 5.994, 12.299], [1.251, 10.254, 16.143], [0.956, 6.766, 6.118], [2.298, 5.84, 14.102], [6.154, 0.969, 7.983], [7.594, 1.298, 5.815], [10.492, 2.656, 8.527], [0.578, 3.699, 7.431], [8.717, 6.472, 10.732], [4.922, 2.74, 11.148], [1.686, 7.419, 10.035], [2.16, 9.974, 10.283], [9.18, 1.547, 6.153], [7.552, 8.649, 10.177], [6.654, 5.392, 6.408], [1.096, 3.486, 11.773], [2.248, 8.528, 11.049], [1.204, 1.643, 8.905], [0.812, 10.029, 14.614], [5.006, 2.514, 16.594], [5.438, 1.958, 12.474], [9.133, 4.447, 12.234], [7.882, 5.614, 7.413], [3.874, 9.891, 6.438], [2.011, 6.292, 8.903], [0.635, 8.377, 18.739], [6.271, 6.276, 9.969], [5.508, 2.968, 6.27], [2.186, 5.688, 12.485], [10.183, 0.298, 5.804], [0.75, 9.684, 6.367], [4.953, 0.424, 5.735], [7.638, 7.137, 9.711], [9.308, 1.839, 7.752], [2.29, 4.485, 11.38], [10.138, 0.006, 10.293], [3.7, 3.729, 11.516], [0.666, 5.363, 5.295], [6.073, 1.426, 6.417], [3.725, 6.947, 6.6], [9.153, 5.271, 6.569], [5.13, 4.514, 8.408], [2.122, 4.951, 9.811], [10.017, 3.302, 11.498], [10.303, 4.247, 6.11], [4.221, 5.457, 6.143], [9.865, 3.299, 9.873], [0.965, 0.078, 9.354], [9.356, 9.748, 12.75], [6.301, 4.721, 9.493], [3.804, 10.355, 8.002], [7.686, 0.508, 11.108], [2.442, 7.147, 5.664], [4.506, 8.368, 6.363], [0.769, 9.697, 8.0], [0.193, 8.203, 5.901], [6.685, 9.76, 10.936], [9.876, 8.127, 15.8], [7.91, 7.113, 8.064], [4.909, 0.551, 8.952], [3.718, 8.269, 11.693], [7.689, 4.542, 8.635], [4.458, 1.814, 9.883], [3.37, 6.848, 8.196], [5.393, 9.971, 10.027], [7.118, 6.723, 15.888], [9.236, 0.397, 11.583], [0.922, 6.534, 24.267], [0.914, 2.532, 22.699], [0.922, 5.057, 22.883], [4.42, 1.28, 24.279], [7.842, 3.514, 18.753], [1.165, 7.325, 16.887], [2.672, 5.384, 24.699], [0.62, 2.399, 20.684], [6.452, 0.595, 17.595], [1.82, 4.619, 15.078], [6.17, 3.943, 23.173], [6.172, 0.132, 24.705], [0.918, 1.277, 24.279], [7.918, 10.311, 22.885], [6.314, 3.713, 21.092], [2.555, 3.377, 20.885], [5.046, 5.168, 16.622], [9.865, 8.921, 20.985], [5.591, 5.786, 18.471], [4.688, 2.663, 20.538], [7.921, 6.533, 24.27], [4.417, 7.781, 22.691], [0.92, 10.312, 22.877], [2.36, 4.827, 19.195], [2.669, 2.574, 24.653], [7.915, 2.533, 22.693], [4.006, 1.488, 18.99], [8.503, 7.447, 17.101], [6.173, 7.823, 24.647], [7.92, 1.282, 24.277], [4.421, 10.308, 22.89], [2.67, 3.942, 23.177], [9.545, 3.698, 20.995], [1.533, 7.158, 14.686], [6.142, 1.277, 20.542], [2.674, 8.949, 21.001], [6.17, 9.195, 23.175], [9.669, 9.198, 23.163], [7.816, 2.112, 17.249], [9.337, 5.039, 19.287], [8.577, 1.06, 18.773], [4.421, 6.528, 24.274], [2.664, 7.826, 24.644], [9.663, 2.578, 24.655], [7.916, 7.783, 22.684], [1.082, 7.636, 20.571], [2.96, 6.452, 20.417], [9.671, 5.388, 24.697], [4.42, 5.057, 22.884], [4.422, 4.363, 19.27], [9.671, 7.828, 24.634], [4.389, 7.892, 20.543], [4.417, 2.529, 22.694], [2.669, 9.194, 23.169], [2.439, 3.407, 17.414], [3.82, 2.944, 14.521], [8.291, 8.651, 18.805], [6.237, 8.925, 21.044], [9.884, 10.118, 19.296], [9.672, 0.134, 24.695], [6.17, 5.382, 24.698], [9.636, 1.055, 20.944], [5.103, 7.882, 14.28], [7.831, 2.202, 20.556], [2.666, 0.131, 24.698], [4.834, 7.571, 18.61], [7.92, 5.06, 22.882], [0.922, 7.782, 22.68], [6.167, 2.574, 24.648], [9.668, 3.945, 23.178], [8.96, 6.372, 20.751], [5.198, 0.372, 14.729], [7.144, 6.218, 13.002], [9.775, 2.634, 16.745], [7.59, 7.595, 20.442], [0.847, 2.109, 17.517], [7.326, 2.065, 15.274], [2.454, 6.024, 17.569], [10.496, 8.536, 13.714], [2.155, 9.027, 16.629], [4.605, 0.766, 17.353], [1.222, 8.563, 12.323], [9.6, 6.914, 13.203], [6.178, 9.35, 12.424], [5.654, 2.137, 14.42], [6.068, 6.472, 20.564], [9.926, 6.124, 17.54], [7.596, 6.208, 18.6], [6.128, 4.23, 14.366], [2.046, 1.188, 16.278], [3.534, 4.09, 15.929], [1.035, 1.062, 19.197], [5.968, 6.024, 14.537], [0.517, 3.56, 18.943], [0.684, 5.781, 19.899], [9.621, 1.866, 12.126], [0.011, 0.115, 17.168], [4.477, 9.292, 13.272], [3.894, 5.696, 14.506]]}, "structure_after_r2SCAN": {"cell_angstrom": [10.5, 10.5, 30.0], "elements": "O Si O O O Si Si Si Si O O Si O O Si O O Si O O O Si O O O O O Si Si Si O O O O O Si O Si O Si O O O Si Si O O O Si Si O O Si O Si O O O O O O Si O O Si O O O O O O Si Hf O O Hf O Hf O Hf O O Hf O Hf O O O O O Hf Hf Hf O O Hf O O O Hf O Hf O Hf O O O O Hf Hf Hf Hf O Hf O O O Hf O O O O O Hf O Hf O O O O Hf O O O O Hf O O O O O Hf O O O O Nb Nb O O Nb O Te O O O Nb O O O O O Nb O Nb O O O O Te O", "tags": "000101101000011110101101111000110100010111000001100111101000011001010111222211211122221111112221221122221111221112222112212122111112211121222211111111111111111111111111111", "positions_angstrom": [[9.705, 2.914, 5.376], [5.353, 4.503, 6.787], [2.316, 9.972, 5.901], [6.211, 3.638, 10.648], [0.91, 6.389, 7.717], [8.702, 5.96, 12.227], [1.527, 10.235, 15.831], [0.956, 6.766, 6.118], [2.328, 5.771, 13.9], [6.154, 0.969, 7.983], [7.594, 1.298, 5.815], [10.492, 2.656, 8.527], [0.578, 3.699, 7.431], [8.772, 6.439, 10.664], [4.926, 2.726, 11.053], [1.715, 7.416, 10.012], [2.219, 9.99, 10.227], [9.18, 1.547, 6.153], [7.553, 8.63, 10.188], [6.654, 5.392, 6.408], [1.16, 3.371, 11.69], [2.302, 8.544, 10.984], [1.204, 1.643, 8.905], [1.031, 10.034, 14.326], [5.204, 2.487, 16.262], [5.462, 1.828, 12.283], [9.228, 4.423, 12.212], [7.882, 5.614, 7.413], [3.874, 9.891, 6.438], [2.011, 6.292, 8.903], [0.905, 8.373, 18.417], [6.288, 6.266, 9.984], [5.508, 2.968, 6.27], [2.134, 5.666, 12.3], [10.183, 0.298, 5.804], [0.75, 9.684, 6.367], [4.953, 0.424, 5.735], [7.653, 7.125, 9.704], [9.308, 1.839, 7.752], [2.3, 4.418, 11.268], [10.168, -0.02, 10.284], [3.742, 3.744, 11.447], [0.666, 5.363, 5.295], [6.073, 1.426, 6.417], [3.725, 6.947, 6.6], [9.153, 5.271, 6.569], [5.13, 4.514, 8.408], [2.104, 4.901, 9.72], [10.064, 3.254, 11.477], [10.303, 4.247, 6.11], [4.221, 5.457, 6.143], [9.853, 3.292, 9.863], [0.986, 0.079, 9.341], [9.32, 9.738, 12.717], [6.307, 4.719, 9.486], [3.804, 10.355, 8.002], [7.703, 0.504, 11.06], [2.442, 7.147, 5.664], [4.506, 8.368, 6.363], [0.769, 9.697, 8.0], [0.193, 8.203, 5.901], [6.697, 9.757, 10.925], [10.033, 8.219, 15.572], [7.91, 7.113, 8.064], [4.909, 0.551, 8.952], [3.765, 8.282, 11.639], [7.689, 4.542, 8.635], [4.407, 1.84, 9.794], [3.37, 6.848, 8.196], [5.396, 9.995, 10.038], [7.258, 6.648, 15.698], [9.245, 0.382, 11.547], [1.19, 6.51, 23.895], [1.182, 2.508, 22.327], [1.19, 5.033, 22.511], [4.688, 1.256, 23.907], [8.116, 3.488, 18.366], [1.401, 7.307, 16.618], [2.94, 5.359, 24.327], [0.887, 2.376, 20.322], [6.686, 0.604, 17.254], [1.907, 4.516, 14.844], [6.437, 3.919, 22.801], [6.44, 0.107, 24.334], [1.186, 1.252, 23.907], [8.186, 10.286, 22.513], [6.597, 3.704, 20.703], [2.821, 3.372, 20.522], [5.24, 5.157, 16.253], [10.142, 8.905, 20.637], [5.85, 5.782, 18.088], [4.958, 2.672, 20.177], [8.188, 6.508, 23.898], [4.685, 7.756, 22.32], [1.188, 10.288, 22.506], [2.627, 4.806, 18.838], [2.937, 2.549, 24.282], [8.183, 2.509, 22.322], [4.278, 1.511, 18.652], [8.692, 7.418, 16.805], [6.44, 7.799, 24.275], [8.187, 1.257, 23.906], [4.689, 10.284, 22.518], [2.938, 3.917, 22.806], [9.807, 3.682, 20.632], [1.629, 7.104, 14.497], [6.408, 1.266, 20.188], [2.942, 8.938, 20.634], [6.438, 9.171, 22.803], [9.937, 9.173, 22.792], [8.1, 2.074, 16.899], [9.602, 5.022, 18.952], [8.835, 1.016, 18.419], [4.689, 6.504, 23.902], [2.932, 7.802, 24.272], [9.93, 2.553, 24.283], [8.184, 7.759, 22.312], [1.352, 7.604, 20.227], [3.224, 6.442, 20.047], [9.939, 5.364, 24.325], [4.687, 5.032, 22.512], [4.692, 4.365, 18.892], [9.938, 7.804, 24.262], [4.647, 7.874, 20.171], [4.685, 2.505, 22.322], [2.937, 9.17, 22.798], [2.685, 3.371, 17.106], [3.861, 2.772, 14.234], [8.544, 8.62, 18.489], [6.503, 8.896, 20.674], [10.156, 10.1, 18.963], [9.939, 0.109, 24.323], [6.438, 5.357, 24.326], [9.903, 1.041, 20.589], [5.175, 7.786, 14.176], [8.093, 2.177, 20.193], [2.933, 0.107, 24.326], [5.107, 7.565, 18.234], [8.188, 5.036, 22.51], [1.19, 7.758, 22.309], [6.435, 2.55, 24.276], [9.936, 3.921, 22.806], [9.25, 6.365, 20.419], [5.357, 0.317, 14.582], [7.219, 6.146, 12.899], [10.04, 2.562, 16.348], [7.84, 7.547, 20.098], [1.097, 2.084, 17.176], [7.533, 2.053, 14.935], [2.699, 6.01, 17.23], [10.53, 8.549, 13.587], [2.424, 8.999, 16.299], [4.845, 0.732, 17.037], [1.222, 8.562, 12.184], [9.662, 6.891, 13.128], [6.194, 9.333, 12.406], [5.822, 2.094, 14.18], [6.293, 6.442, 20.209], [10.155, 6.124, 17.204], [7.853, 6.175, 18.317], [6.082, 4.135, 14.062], [2.328, 1.161, 15.965], [3.705, 3.99, 15.554], [1.32, 1.042, 18.858], [6.011, 5.965, 14.396], [0.752, 3.532, 18.578], [0.952, 5.758, 19.536], [9.641, 1.835, 12.113], [0.292, 0.094, 16.859], [4.509, 9.243, 13.253], [3.943, 5.613, 14.206]]}, "run_times": ["melt and quench of 2 cells with the learned potential PET-MAD, 64 runs (171 atoms): 3,088 to 7,959 s each on 4 vCPUs (AMD EPYC, Intel Xeon).", "r²SCAN relaxation, 128 runs (171 atoms): 127 to 1,144 s each on 16 vCPUs (AMD EPYC, Intel Xeon).", "HSE06 single point, 4 runs (171 atoms): 452 to 833 s each on 16 vCPUs (AMD EPYC, Intel Xeon)."]}